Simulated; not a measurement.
{"formula": "Mg2B24C", "space_group": "P-4n2", "property": "point defect", "of": {"defect": "B vacancy", "site": ["B", "8i", 0.0797, 0.3252, 0.5985]}, "method": {"name": "r²SCAN supercell at one k-point, searched from several starting structures in PBEsol, corrected for its size, and set against HSE06's band edges", "program": "VASP 6.6.1, with our DFT code for the band edges and the permittivity, and pydefect 0.10.1 for the correction", "known_error": "This sort of defect wasn't checked systematically, but donors' levels deeper than 0.1 eV were 0.4 eV from measured ones on average, and anion vacancies' 0.6 eV; formation energies were 0.5 eV off for Schottky and Frenkel pairs, nearly all in halides, and a like calculation of neutral oxygen vacancies was 0.8 eV off."}, "notes": ["The remaining notes are on the crystal's structure and ground state.", "The gap in r²SCAN is typically 20 to 30% too narrow, by our tests."], "caution": "Some of these results are doubtful; see the notes after them.", "values": {"host_band_gap_eV": 3.39, "stable_charges": null, "transition_levels": [{"charges": "+1/0", "above_valence_band_eV": null, "below_conduction_band_eV": null}, {"charges": "0/-1", "above_valence_band_eV": null, "below_conduction_band_eV": null}, {"charges": "-1/-2", "above_valence_band_eV": 1.94, "below_conduction_band_eV": 1.45}, {"charges": "-2/-3", "above_valence_band_eV": 3.3, "below_conduction_band_eV": 0.09}], "formation_energy_with_fermi_level_at_valence_band_top_eV": {"+1": null, "0": null, "-1": 4.98, "-2": 6.92, "-3": 10.22}, "formation_energy_with_fermi_level_in_mid_gap_eV": 3.28, "growth_for_these_energies": {"favours_the_defect": "most", "chemical_potentials_from_elements_at_0_K_eV": {"B": -0.12}, "in_equilibrium_with": ["solid MgB₇ from the Materials Project", "solid MgB₁₂C₂ from the Materials Project"]}, "opposite_growth": {"chemical_potentials_from_elements_at_0_K_eV": {"B": 0.0}, "in_equilibrium_with": ["elemental B"], "adds_to_formation_energy_eV": 0.12}, "unpaired_electrons": {"+1": 0, "0": 1, "-1": 0, "-2": 1, "-3": 0}, "capture_of_a_carrier": {"charge_before": -2, "captures": "hole", "zero_phonon_line_eV": 1.94, "relaxation_energy_eV": 0.29, "mean_phonon_energy_meV": 80, "huang_rhys_factor": null, "classical_barrier_to_nonradiative_capture_eV": null, "emission_peak_if_radiative_eV": 1.65, "emission_width_at_300_K_eV": 0.37}}, "structure": {"cell": {"a": 8.947, "c": 5.077}, "sites": [["Mg", "2a", 0, 0, 0], ["Mg", "2c", 0, 0.5, 0.25], ["B", "8i", 0.0778, 0.2407, 0.9153], ["B", "8i", 0.0797, 0.3252, 0.5985], ["B", "8i", 0.0926, 0.7692, 0.0874], ["B", "8i", 0.0985, 0.6938, 0.4164], ["B", "8i", 0.116, 0.1283, 0.6245], ["B", "8i", 0.2354, 0.2514, 0.4149], ["C", "2b", 0, 0, 0.5]], "relaxed_in": "r²SCAN", "starting_structure": "a calculated one from the Materials Project"}, "ground_state": {"method": "r²SCAN", "program": "our DFT code", "energy_above_hull_meV_per_atom": 0, "magnetic_order": "none"}, "notes_on_the_results": {"notes": ["Charges from +3 to −3 were calculated, in a supercell of 108 atoms whose images lie 10.2 Å apart. There, at one mean-value k-point, away from Γ, VASP relaxed 20 defect structures with PBEsol, and then, with r²SCAN, the best at each charge that the defect held. A relaxation stops, often at its first step in the second functional, once it is predicted to gain under 4 meV more in the first or 8 meV in the second, and that gain is counted. One that runs out of steps may have up to 50 meV left. The size correction (after Kumagai and Oba) uses a static permittivity of 10.2. Of three sites it is on the one that is lowest at a charge of +1, by 0.33 and 0.39 eV in PBEsol. Its other charges were started only there, and on another site its levels may differ. Of the six sites that B has, only three were calculated.", "Aligned by the mean electrostatic potential, HSE06's valence-band top lies 0.50 eV below r²SCAN's, and its conduction-band bottom 0.15 eV above r²SCAN's, whose gap is 2.74 eV with the supercell's settings. Unless it is said below, a deep level stays put while those edges move, so its depth changes by that edge's shift.", "At a charge of +1, one Mg atom nearby moves 1.9 Å towards the site, and then has 8 B at 2.22 to 2.70 Å. At a charge of 0, with one unpaired electron and 49% of the atoms' spin on three B, one Mg atom nearby moves 1.9 Å towards the site, and then has 8 B at 2.21 to 2.67 Å. At a charge of −1, one Mg atom nearby moves 1.8 Å towards the site, and then has 8 B at 2.17 to 2.64 Å. At a charge of −2, with one unpaired electron and 50% of the atoms' spin on one B, one Mg atom nearby moves 1.8 Å towards the site, and then has 7 B at 2.12 to 2.54 Å. At a charge of −3, one Mg atom nearby moves 1.8 Å towards the site, and then has 6 B at 2.03 to 2.45 Å.", "At a charge of −2 the defect can capture a hole from the valence-band top, which frees 1.94 eV. The atoms then move, by 1.0 amu^½ Å in mass-weighted distance, and give 0.29 eV to phonons, so the emission peaks at 1.65 eV. Of that relaxation, 0.07 eV is the correction for the cell's size, mostly for the ions' polarisation beyond it. The motion and its forces are only those within the cell. By the forces that set off that motion, the phonons' mean energy is 80 meV. That makes the band 0.36 eV wide at half its height in the cold, and 0.37 eV at 300 K. The classical barrier to capture and the Huang–Rhys factor are too sensitive to the small forces that were left on the initial structure to be given. Any error in HSE06's gap passes into these energies. Stiff modes rule the phonons' mean energy, so a Huang–Rhys factor made from it would be a lower bound. In our tests in GaN, this method's emission peaks were 0.15 to 0.9 eV too low.", "That near the conduction-band bottom, and at so high a charge, (−2/−3) may not lie in the gap at all, given the error of the correction for the cell's size.", "This method gives each carrier all of its band edge's move from r²SCAN to HSE06, or none of it, though a carrier may really take a part. Carriers that several atoms near the defect share are given none, which may leave the calculated state too low at a charge of +3, +2, +1, 0 and −1. So the energy at a charge of +3, +2, +1 or 0 turns on that, and isn't settled. That leaves the list of stable charges and the levels (+1/0) and (0/−1) unsettled.", "These numbers aren't settled, and are only for information. The charges that came out stable are +1, 0, −1, −2 and −3. With the Fermi level at the valence-band top, the formation energy came out at 4.19 eV at a charge of +3, 3.59 eV at +2, 3.32 eV at +1 and 3.84 eV at 0. Counted from the valence-band top, the runs put the level (+1/0) at 0.52 eV and the level (0/−1) at 1.14 eV.", "The size correction reaches 2.1 eV, so the energy at a charge of −3 is less sure. The level (−2/−3) lies inside r²SCAN's own conduction band, and would leave the gap if it moved with that edge to HSE06's. Only the nearest neighbours are listed, so longer bonds may be left out. HSE06 often makes so wide a gap too narrow, by a few tenths of an eV or, in the widest, by over 2 eV, so levels may lie further from one edge or both than is given, and one just inside the true gap may be missed. The edges' error also passes into the formation energies of charged states, and of those with a shallow or localised carrier."]}, "run_times": {"this_property": ["Our DFT code, r²SCAN single point (54 atoms, 24 k-points): 19 s on 4 vCPUs (AMD EPYC).", "Our DFT code, HSE06 single point with band energies (54 atoms, 45 k-points, bands at 1 k-point): 2.7 min on 16 vCPUs (AMD EPYC).", "Our DFT code, r²SCAN single point with band energies (54 atoms, 54 k-points, bands at 4 k-points): 11 s on 16 vCPUs (AMD EPYC).", "Our DFT code, r²SCAN DFPT Γ-point phonons, permittivity and Born charges with their ground state (54 atoms, 54 k-points, further k-points of its own for the field's response): 3.8 min on 16 vCPUs (AMD EPYC).", "pydefect, finite-size charge corrections, 25 runs: 2 to 3 s each on 4 vCPUs, summing to 53 s.", "Its runs, timed or not, include those on the perfect crystal, and any on an element, but not those behind its hull of competing phases."]}}